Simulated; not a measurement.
{"property": "migration barrier of a dopant or an impurity", "host": "HfSiO4", "host_structure": "zircon-type", "guest": "Na", "defect": "interstitial Na", "charge": 1, "unpaired_electrons": 0, "choice_of_charge": "Only this charge was tried. It needn't be the stable one at a given Fermi level.", "definition": "The highest point of the lowest path that was found on which the guest can travel without end in at least one direction, counted from the defect's lowest form (a form is a relaxed local minimum), at a fixed charge and spin. As for diffusion in equilibrium, the path needn't pass through that form, though a guest that starts there has to get out of it first. The guest may take a host atom's site while that atom stays beside it (within 3.3 Å for the lowest form, unless the path has a lower one, and about 4.7 Å on the way, or 0.3 Å more in the larger cell). It leaves out the energy to form the defect, and any trapping at others.", "method": "Plane-wave PAW DFT in our DFT code, on the host's r²SCAN lattice, with the supercell fixed and all atoms free. Forms were relaxed from many starts and joined by climbing-image elastic bands, in r²SCAN at 420 eV, in 96 sites with one mean-value k-point. The search then went on from its low forms and hops in 324 sites with the Γ point. In all it took 62 relaxations and 29 bands in r²SCAN. r²SCAN's barrier is from single points on the deciding structures, at 520 eV with one mean-value k-point. HSE06's adds to each of those the change from r²SCAN to HSE06 in the 96-site cell, where both relaxed the forms and the bands. HSE06 had no search of its own. The barrier has no spin polarisation. Single points at 420 eV, with the searches' k-points, then tested the lowest form and the highest saddle against r²SCAN's triplet and, if that lay under 2.5 eV above, against a start with opposite spins. Warnings about magnetism can come from those. A charged cell has a uniform background, and no correction, which would nearly cancel in a barrier. There is no zero-point, thermal, spin–orbit or added dispersion term.", "known_errors": "Against measured barriers of interstitials, r²SCAN missed 13 in covalent semiconductors, mostly silicon, by 0.11 eV on average (at worst 0.75 too low); 5 of H, Li and He in TiO₂, SnO₂ and In₂O₃ by 0.42 eV on average (at worst 1.15 too low); and 10 loosely measured ones, most in nitrides, by 0.43 eV on average (at worst 1.15 too low). HSE06 did about as well. None was of a halogen or in HfO₂, ZrO₂ or Al₂O₃, and a measured barrier can include trapping or be along a harder direction. The search can miss a lower form or path. A second one, with other random starts and twice the effort, moved 3 of 97 barriers by over 0.1 eV. VASP, on the same structures, came within 0.02 eV of 18 r²SCAN barriers of closed-shell defects in hosts with a gap, on average, and 0.11 at worst.", "migration_barrier_eV": {"r2SCAN": 0.17, "HSE06": 0.17}, "r2SCAN_barrier_is_for_travel": "along [0 0 1]", "directions": {"about": "These are r²SCAN's as relaxed, and those by extent count from form A. Directions and planes are in the conventional cell, and stand for their equivalents, which together may span more dimensions than one path does. All but the lowest had a lighter search, and so are upper bounds.", "r2SCAN_barriers_by_extent_of_travel_eV": {"along [0 0 1]": 0.17, "in all three dimensions": 2.04}}, "path": {"about": "Structures and energies here are r²SCAN's as relaxed, before the final single points, and energies count from form A. A letter stands for all of a form's copies by symmetry, and a hop may be taken either way. Up to five of the lowest forms are listed, with those on the path. Other atoms than those named may lie well off their sites.", "forms": {"A": {"r2SCAN_energy_eV": 0.0, "is": "Na between the sites. Nearest to the guest are 6 O at 2.00 to 2.26 Å and 2 Si at 2.49 Å."}}, "hops": [{"hop": 1, "between": ["A", "A"], "largest_moves": "Na by 1.5 Å", "r2SCAN_energies_along_it_eV": [0.0, 0.09, 0.17, 0.09, 0.0], "is_the_highest": true}], "a_sequence_of_hops_that_repeats": [1], "at_the_highest_saddle": "Nearest to the guest are 4 O at 2.02 to 2.06 Å, 1 Si at 2.45 Å and 2 O at 2.50 Å."}, "r2SCAN_as_relaxed_by_sites_in_the_supercell_eV": {"96": 0.18, "324": 0.17, "96, for the larger cell's form and saddle": 0.18}, "structures": {"about": "The cells are the host's r²SCAN ones. The atoms are those within 4.5 Å of the guest, in Å from it, as r²SCAN relaxed them. The saddle needn't lie beside the lowest form.", "space_group": "I4_1/amd (141)", "conventional_cell_ang": [[6.582, 0.0, 0.0], [0.0, 6.582, 0.0], [0.0, 0.0, 5.971]], "supercell_ang": [[-9.872, 9.872, 8.957], [9.872, -9.872, 8.957], [9.872, 9.872, -8.957]], "lowest_form": ["Na 0.00 0.00 0.00", "O 1.96 -0.30 0.31", "O -1.95 -0.30 -0.32", "O -0.43 1.79 1.14", "O 0.43 1.79 -1.15", "O -0.46 -1.42 1.69", "O 0.46 -1.42 -1.69", "Si -1.80 -1.55 0.75", "Si 1.80 -1.55 -0.75", "Hf 1.76 1.91 0.77", "Hf -1.76 1.91 -0.78", "O 1.65 0.61 2.62", "O -1.65 0.61 -2.62", "Hf 1.69 -1.50 2.24", "Hf -1.69 -1.50 -2.25", "O 1.71 -2.72 0.34", "O -1.71 -2.73 -0.35", "Si -1.65 1.82 2.23", "Si 1.65 1.82 -2.23", "O -2.87 1.87 1.15", "O 2.87 1.87 -1.16", "O -1.67 0.59 3.29", "O 1.67 0.59 -3.29", "O -2.92 -1.57 1.89", "O 2.92 -1.57 -1.89", "O 1.65 3.92 0.33", "O -1.65 3.92 -0.34", "Hf -1.66 -1.48 3.74", "O 3.77 1.85 1.17", "O -3.77 1.85 -1.18", "Hf 1.66 -1.48 -3.75", "O 1.67 3.04 2.65", "O -1.67 3.04 -2.66", "O 0.43 -1.47 4.11", "O -0.43 -1.47 -4.11", "Si 1.65 1.80 3.72", "O 3.76 -1.51 1.85", "O -3.76 -1.51 -1.86", "Si -1.65 1.80 -3.73"], "highest_saddle": ["Na 0.00 0.00 0.00", "O -0.40 1.94 -0.43", "O 1.94 -0.40 0.43", "O -0.44 -1.73 -1.02", "O -1.73 -0.44 1.02", "Si -1.73 -1.73 0.00", "O 1.62 0.49 -1.84", "O 0.49 1.62 1.84", "Hf 1.84 1.84 0.00", "Si -1.63 1.78 -1.50", "Si 1.78 -1.63 1.50", "Hf 1.78 -1.67 -1.52", "Hf -1.67 1.78 1.52", "O -1.56 0.48 -2.48", "O 0.48 -1.56 2.48", "O -2.82 1.74 -0.40", "O 1.74 -2.82 0.40", "O -2.87 -1.68 -1.12", "O -1.68 -2.87 1.12", "Hf -1.61 -1.61 -2.99", "Hf -1.61 -1.61 2.99", "O 0.49 -1.60 -3.37", "O -1.60 0.49 3.37", "Si 1.68 1.68 -2.96", "Si 1.68 1.68 2.96", "O 1.76 2.92 -1.91", "O 2.92 1.76 1.91", "O 1.72 3.82 0.42", "O 3.82 1.72 -0.42", "O -1.66 2.94 -2.61", "O 2.94 -1.66 2.61", "O -1.62 3.81 1.10", "O 3.81 -1.62 -1.10", "O 0.47 1.71 -4.04", "O 1.71 0.47 4.04", "O 1.71 -3.69 -1.92", "O -3.69 1.71 1.92"]}, "warnings_in_any_run_including_those_set_aside": {"cutoff_below_recommended": "The cutoff of 420 eV is below the recommended 500 eV.", "changed_orbitals": "An atom's p, d or f electrons moved to other orbitals or atoms between two SCF runs.", "lost_moment": "An atom or the cell lost its initial magnetic moment."}, "run_times": ["a first look at one charge, with several r²SCAN relaxations side by side, in our DFT code (97 atoms): 227 s on 16 vCPUs (AMD EPYC).", "a stretch of the search, which is many r²SCAN relaxations and elastic bands, in our DFT code, 2 runs (97 to 325 atoms): 1,759 to 2,970 s each on 16 vCPUs (AMD EPYC).", "r²SCAN single point, in our DFT code, 2 runs (97 atoms): 22 to 25 s each on 16 vCPUs (AMD EPYC).", "r²SCAN single point, at the higher cutoff and on the finer mesh, in our DFT code, 2 runs (325 atoms): 170 to 209 s each on 16 vCPUs (AMD EPYC, Intel Xeon).", "relaxations in r²SCAN and then in HSE06, in our DFT code (97 atoms): 113 s on 16 vCPUs (AMD EPYC).", "elastic bands in r²SCAN and then in HSE06, with their ends' relaxations, in our DFT code (97 atoms): 378 s on 16 vCPUs (AMD EPYC).", "HSE06 single point, in our DFT code (97 atoms): 81 s on 16 vCPUs (AMD EPYC).", "r²SCAN single points that test a closed shell against spin-polarised states, in our DFT code, 3 runs (97 to 325 atoms): 63 to 426 s each on 16 vCPUs (AMD EPYC)."]}